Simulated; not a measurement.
{"material": "amorphous SiO₂/largely crystalline HfO₂ with an oxide layer of 50% Na and 50% Nb", "family": "dipole layers between amorphous silica and largely crystalline hafnia", "design": {"dopant": "Na", "codopant": "Nb", "share": 50}, "added_cations_1e14_per_cm2": {"Na": 3.63, "Nb": 3.63}, "method": "Learned potentials made this structure. NEP89 quenched the two films, and PET-MAD relaxed them, and then, with every mass set to 25 u, melted the middle of the stack at 5000 K, held it at 3200 K for 4.5 ps, cooled it to 1400 K in 9 ps and then to 100 K, and relaxed it. r²SCAN at 500 eV (PAW, Γ point, dipole correction) then relaxed it for up to 12 steps, towards 0.12 eV/Å. Atoms tagged 0 stayed where the potentials put them, and those tagged 2 moved as one body. The undoped stacks' and crystalline oxides' values were calculated beforehand in the DFT code, with the same PAW files. A threshold shift is the vacuum step of a blank, which is the same stack with a layer of HfO₂, less this stack's.", "check_against_measurements": "This method missed its check: for six elements, differences between mean shifts were 0.32 V off, where 0.25 was allowed and predicting no change gives 0.44. That supports a large change's direction, and not its size. The other quantities are unchecked. No measured shift was compared for Na. No measured shift was compared for Nb.", "limits": "There is no silicon channel, gate metal or fixed charge, and the layer was put at the interface by hand. The potentials have no explicit long-range electrostatics. PET-MAD's energies favour large dipoles more than r²SCAN's do, so it probably exaggerates differences between layers. The slab's free faces can set its gap. The melt's height is fixed by an assumed volume for each oxide, which the added thickness mostly repeats.", "note": "This is one small glass. Its step scatters from glass to glass by 0.6 to 1.2 V, depending on the layer, so only the mean of many is a prediction. A state's shares are as the DFT code divides it among the atoms, and another division would give other shares.", "zero_of_the_shifts": "The blank only adds HfO₂ to HfO₂, which should shift nothing, yet its vacuum step lies 0.26 ± 0.05 V from that of the stack with no layer, for an unknown cause. So the zero of these shifts is unsure by about that much, and those from the blank were mostly more negative than the measured ones.", "threshold_shift_of_all_cells_V": {"mean": -1.181, "standard_error": 0.086, "cells": 126, "mean_from_the_stack_with_no_layer": -0.92}, "r2SCAN": {"vacuum_step_hafnia_less_silica_eV": -0.569, "slab_gap_eV": 3.413, "highest_filled_state_shares": {"Si": 0.03, "O": 0.93, "Hf": 0.01, "Na": 0.02, "Nb": 0.01}, "lowest_empty_state_shares": {"Si": 0.01, "O": 0.29, "Hf": 0.01, "Na": 0.0, "Nb": 0.68}, "threshold_shift_V": -1.125, "largest_force_left_eV_per_angstrom": 0.108, "dopants": {"Na": {"effective_coordination_number": 3.03, "oxygen_bond_angstrom": 2.35, "share_of_its_oxygens_on_Si": 0.71, "share_of_its_oxygens_on_Hf": 0.29}, "Nb": {"effective_coordination_number": 4.67, "oxygen_bond_angstrom": 1.927, "share_of_its_oxygens_on_Si": 0.37, "share_of_its_oxygens_on_Hf": 0.58}}, "Si_O_Si_bridges": 41, "oxygens_on_one_Si": 14, "O_O_bonds": 0}, "structure_from_the_learned_potentials": {"cell_angstrom": [10.5, 10.5, 29.0], "elements": "Si O O O O O Si O O O O O Si Si O Si O O O Si O O O Si O Si Si Si O O Si Si O Si Si Si O O O Si Si O Si O O Si O O O O O Si O Si O O O O Si O Si O Si O O O O O O O O O O O O O O O Hf Hf O O O O O Hf Hf Hf Hf O O O O O O O Hf O Hf Hf O Hf O Hf Hf O O O O O Hf O O O O O O Hf O O O Hf O O Hf Hf O Hf O O Hf O Hf Hf O Hf O O O O O O Hf Hf O O Na Nb O O O Nb O Na O Na Nb Na O Nb O O O O", "tags": "11011111001111111000010010000111011000100000100000101010101000101110011111122212122121211121221121222221222111211212211212111112221221221112221111111111111111111111", "positions_angstrom": [[0.484, 1.98, 11.674], [9.757, 8.61, 12.365], [5.498, 1.942, 7.789], [2.966, 10.223, 15.114], [6.48, 4.025, 15.592], [3.865, 7.195, 10.101], [2.465, 6.575, 9.494], [7.826, 9.109, 15.327], [8.62, 5.064, 6.69], [3.021, 6.167, 7.996], [1.784, 9.006, 12.813], [6.242, 4.438, 10.663], [5.195, 7.862, 10.728], [6.987, 5.085, 14.475], [4.677, 2.781, 12.04], [8.716, 3.87, 12.619], [6.555, 6.953, 11.115], [2.45, 4.68, 5.787], [6.457, 4.384, 8.018], [3.416, 8.642, 6.251], [3.221, 0.674, 7.429], [8.178, 5.836, 9.267], [1.993, 8.897, 7.047], [6.089, 3.212, 6.967], [8.632, 1.151, 15.079], [8.752, 9.887, 7.312], [2.376, 6.126, 6.481], [6.188, 8.374, 7.802], [5.011, 3.895, 5.964], [3.612, 0.42, 12.471], [3.557, 1.691, 11.528], [5.989, 3.674, 12.083], [9.232, 0.253, 6.012], [7.346, 5.627, 10.672], [0.213, 4.706, 16.811], [0.744, 7.982, 7.573], [3.233, 3.182, 7.782], [9.786, 8.64, 7.484], [1.187, 7.638, 9.106], [7.53, 5.58, 7.806], [8.826, 3.444, 6.591], [0.48, 1.343, 7.63], [0.002, 1.269, 6.07], [3.533, 9.895, 5.22], [1.766, 5.554, 10.458], [3.462, 3.5, 6.183], [7.404, 2.807, 6.12], [4.726, 8.61, 7.184], [8.807, 0.345, 8.631], [3.287, 2.171, 5.276], [3.638, 5.151, 15.793], [3.953, 1.818, 8.331], [0.244, 0.628, 12.461], [2.821, 0.724, 5.823], [3.838, 1.517, 9.904], [9.991, 2.781, 5.663], [5.977, 4.868, 13.207], [9.069, 2.975, 8.133], [2.546, 6.402, 15.82], [6.768, 6.92, 7.384], [9.789, 1.638, 8.69], [0.836, 6.633, 6.643], [0.252, 9.581, 13.091], [7.237, 9.408, 7.138], [4.738, 8.531, 12.109], [10.344, 1.977, 10.157], [2.048, 2.367, 11.621], [3.229, 7.18, 5.57], [1.272, 0.677, 5.309], [8.641, 5.136, 11.557], [8.485, 4.579, 14.045], [5.988, 8.634, 9.429], [3.387, 8.814, 20.088], [9.133, 5.424, 20.173], [7.032, 6.524, 15.149], [10.107, 5.389, 23.731], [2.05, 5.394, 23.77], [7.618, 3.646, 21.962], [4.49, 10.47, 19.632], [0.902, 0.139, 23.35], [1.087, 2.063, 19.71], [10.144, 3.638, 21.773], [2.051, 8.888, 23.77], [9.092, 8.316, 17.274], [4.851, 5.4, 23.712], [0.117, 0.245, 19.639], [3.482, 8.893, 22.235], [0.167, 4.18, 19.698], [7.792, 2.465, 16.486], [6.403, 5.172, 20.205], [4.853, 1.9, 23.713], [5.567, 5.975, 17.539], [10.144, 7.14, 21.774], [4.893, 7.145, 21.753], [4.057, 3.85, 18.505], [10.159, 3.185, 12.427], [8.735, 5.396, 22.258], [7.428, 2.902, 12.348], [8.734, 1.896, 22.257], [0.902, 7.141, 23.352], [7.62, 7.148, 21.962], [6.143, 0.148, 23.345], [4.852, 8.898, 23.709], [4.511, 0.433, 16.361], [0.903, 3.64, 23.352], [2.364, 0.14, 21.952], [4.892, 3.644, 21.757], [2.514, 7.051, 17.314], [0.669, 8.453, 19.385], [6.503, 3.246, 17.916], [6.144, 3.647, 23.345], [0.267, 0.292, 17.663], [5.654, 0.43, 18.079], [7.292, 5.398, 23.775], [3.122, 0.324, 18.093], [2.366, 3.644, 21.955], [10.107, 8.896, 23.729], [9.502, 10.084, 16.307], [3.79, 1.922, 20.083], [2.054, 1.89, 23.77], [5.271, 9.784, 14.57], [6.144, 7.148, 23.342], [1.452, 5.495, 20.065], [1.176, 3.708, 17.735], [2.662, 2.295, 18.342], [9.448, 7.312, 19.185], [9.02, 1.451, 20.006], [3.483, 1.893, 22.238], [7.294, 1.9, 23.78], [7.616, 0.15, 21.963], [5.652, 3.386, 19.802], [7.292, 8.899, 23.776], [3.482, 5.395, 22.237], [5.728, 6.935, 19.766], [2.363, 7.143, 21.95], [8.734, 8.899, 22.256], [8.828, 9.206, 20.019], [7.211, 0.086, 12.61], [6.087, 9.107, 19.86], [4.891, 0.146, 21.756], [10.112, 1.89, 23.726], [10.142, 0.136, 21.771], [2.306, 7.2, 19.279], [7.426, 0.193, 19.378], [8.164, 0.762, 17.552], [3.636, 2.264, 16.468], [0.784, 6.952, 12.023], [3.504, 9.202, 13.631], [7.471, 7.128, 18.567], [2.994, 7.448, 14.645], [10.241, 5.737, 17.987], [4.976, 4.41, 16.899], [9.444, 3.728, 16.457], [1.522, 1.392, 15.056], [6.152, 1.45, 15.536], [10.36, 4.684, 9.81], [7.153, 7.694, 16.7], [8.061, 9.215, 11.122], [5.69, 8.621, 16.912], [7.021, 0.073, 14.345], [0.147, 9.828, 14.7], [6.395, 1.625, 20.256], [1.086, 5.529, 15.676], [3.915, 6.127, 19.797]]}, "structure_after_r2SCAN": {"cell_angstrom": [10.5, 10.5, 29.0], "elements": "Si O O O O O Si O O O O O Si Si O Si O O O Si O O O Si O Si Si Si O O Si Si O Si Si Si O O O Si Si O Si O O Si O O O O O Si O Si O O O O Si O Si O Si O O O O O O O O O O O O O O O Hf Hf O O O O O Hf Hf Hf Hf O O O O O O O Hf O Hf Hf O Hf O Hf Hf O O O O O Hf O O O O O O Hf O O O Hf O O Hf Hf O Hf O O Hf O Hf Hf O Hf O O O O O O Hf Hf O O Na Nb O O O Nb O Na O Na Nb Na O Nb O O O O", "tags": "11011111001111111000010010000111011000100000100000101010101000101110011111122212122121211121221121222221222111211212211212111112221221221112221111111111111111111111", "positions_angstrom": [[0.497, 1.81, 11.625], [10.025, 8.237, 12.454], [5.498, 1.942, 7.789], [3.184, 10.167, 15.028], [6.647, 4.0, 15.432], [3.912, 7.221, 10.073], [2.497, 6.594, 9.507], [8.056, 9.09, 15.155], [8.62, 5.064, 6.69], [3.021, 6.167, 7.996], [2.016, 8.958, 12.648], [6.298, 4.284, 10.596], [5.29, 7.792, 10.688], [7.107, 5.085, 14.335], [4.651, 2.8, 12.055], [8.76, 3.703, 12.57], [6.613, 6.808, 11.038], [2.45, 4.68, 5.787], [6.457, 4.384, 8.018], [3.416, 8.642, 6.251], [3.221, 0.674, 7.429], [8.23, 5.799, 9.238], [1.993, 8.897, 7.047], [6.089, 3.212, 6.967], [8.851, 1.12, 14.856], [8.752, 9.887, 7.312], [2.376, 6.126, 6.481], [6.188, 8.374, 7.802], [5.011, 3.895, 5.964], [3.796, 0.368, 12.407], [3.596, 1.659, 11.525], [6.01, 3.616, 12.056], [9.232, 0.253, 6.012], [7.401, 5.471, 10.616], [0.44, 4.628, 16.602], [0.744, 7.982, 7.573], [3.233, 3.182, 7.782], [9.786, 8.64, 7.484], [1.2, 7.62, 9.097], [7.53, 5.58, 7.806], [8.826, 3.444, 6.591], [0.48, 1.343, 7.63], [0.002, 1.269, 6.07], [3.533, 9.895, 5.22], [1.869, 5.559, 10.503], [3.462, 3.5, 6.183], [7.404, 2.807, 6.12], [4.726, 8.61, 7.184], [8.807, 0.345, 8.631], [3.287, 2.171, 5.276], [3.857, 5.082, 15.57], [3.953, 1.818, 8.331], [0.229, 0.325, 12.098], [2.821, 0.724, 5.823], [3.846, 1.528, 9.899], [9.991, 2.781, 5.663], [6.064, 4.883, 13.093], [9.069, 2.975, 8.133], [2.757, 6.309, 15.658], [6.768, 6.92, 7.384], [9.789, 1.638, 8.69], [0.836, 6.633, 6.643], [0.454, 9.405, 12.946], [7.237, 9.408, 7.138], [4.936, 8.459, 12.088], [10.398, 2.02, 10.115], [2.056, 2.224, 11.687], [3.229, 7.18, 5.57], [1.272, 0.677, 5.309], [8.703, 4.894, 11.43], [8.6, 4.559, 13.918], [6.051, 8.594, 9.42], [3.708, 8.718, 19.856], [9.386, 5.36, 19.95], [7.17, 6.529, 14.979], [10.408, 5.337, 23.509], [2.351, 5.342, 23.548], [7.919, 3.594, 21.74], [4.784, 10.397, 19.419], [1.203, 0.087, 23.129], [1.37, 1.983, 19.528], [10.445, 3.586, 21.551], [2.352, 8.836, 23.548], [9.346, 8.305, 17.095], [5.152, 5.348, 23.49], [0.408, 0.168, 19.426], [3.783, 8.841, 22.013], [0.391, 4.097, 19.483], [8.003, 2.426, 16.27], [6.682, 5.132, 19.987], [5.154, 1.848, 23.491], [5.681, 5.897, 17.433], [10.445, 7.088, 21.552], [5.194, 7.093, 21.531], [4.281, 3.79, 18.368], [10.156, 2.926, 12.481], [9.036, 5.344, 22.036], [7.409, 2.795, 12.388], [9.035, 1.844, 22.036], [1.203, 7.089, 23.13], [7.921, 7.096, 21.74], [6.444, 0.096, 23.123], [5.152, 8.846, 23.487], [4.785, 0.419, 16.186], [1.204, 3.588, 23.13], [2.665, 0.088, 21.73], [5.192, 3.592, 21.535], [2.75, 6.922, 17.157], [0.952, 8.377, 19.167], [6.74, 3.202, 17.717], [6.445, 3.595, 23.123], [0.549, 0.269, 17.438], [5.937, 0.414, 17.871], [7.592, 5.346, 23.553], [3.395, 0.274, 17.898], [2.667, 3.592, 21.733], [10.408, 8.844, 23.508], [9.743, 10.06, 16.126], [4.082, 1.843, 19.883], [2.354, 1.838, 23.548], [5.503, 9.754, 14.428], [6.445, 7.096, 23.12], [1.642, 5.436, 19.842], [1.412, 3.634, 17.521], [2.924, 2.228, 18.183], [9.715, 7.246, 18.973], [9.321, 1.4, 19.785], [3.784, 1.841, 22.016], [7.595, 1.848, 23.558], [7.917, 0.098, 21.741], [5.931, 3.336, 19.6], [7.592, 8.847, 23.554], [3.783, 5.343, 22.016], [5.961, 6.853, 19.538], [2.664, 7.091, 21.728], [9.035, 8.847, 22.034], [9.129, 9.163, 19.796], [7.464, -0.036, 12.413], [6.387, 9.064, 19.634], [5.192, 0.094, 21.534], [10.412, 1.838, 23.504], [10.443, 0.084, 21.549], [2.574, 7.106, 19.128], [7.717, 0.157, 19.182], [8.431, 0.745, 17.34], [3.921, 2.268, 16.307], [1.282, 6.643, 12.487], [3.69, 9.16, 13.543], [7.727, 7.048, 18.339], [3.129, 7.379, 14.486], [10.454, 5.679, 17.742], [5.142, 4.326, 16.732], [9.683, 3.652, 16.229], [1.711, 1.33, 15.065], [6.384, 1.441, 15.311], [10.444, 4.788, 9.794], [7.405, 7.691, 16.519], [8.287, 8.787, 11.25], [5.924, 8.57, 16.789], [7.257, 0.035, 14.145], [0.4, 9.84, 14.519], [6.682, 1.576, 20.058], [1.304, 5.455, 15.454], [4.138, 5.987, 19.708]]}, "run_times": ["melt and quench of 2 cells with the learned potential PET-MAD, 64 runs (164 atoms): 2,143 to 8,063 s each on 4 vCPUs (AMD EPYC, Intel Xeon).", "r²SCAN relaxation, 127 runs (164 atoms): 98 to 1,112 s each on 16 vCPUs (AMD EPYC, Intel Xeon).", "HSE06 single point, 3 runs (164 atoms): 463 to 929 s each on 16 vCPUs (AMD EPYC, Intel Xeon)."]}